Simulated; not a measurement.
{"film": "amorphous In–Ga–Zn oxide (In:Ga:Zn = 2:3:1)", "defect": "one H in an oxygen vacancy", "method": "Plane-wave PAW DFT in VASP 6.6.1, with the potentials In_d, Ga_d_GW, Zn, O and H, at 450 eV, in a periodic amorphous cell of about 72 metal atoms, made self-consistent at the one k-point (¼, ¼, ¼). Each run begins with a rough one in PBEsol, which in a charged cell gives a BRMIX warning, as it starts from neutral atoms. Every run is a single point at a structure that r²SCAN relaxed in our DFT code, in a cell that a learned potential had quenched. A defect's structure is a minimum from a search about one site. It needn't be the lowest there, nor its charge the stable one. The cell has one defect for about 100 O, and a uniform background cancels any charge. Its O are matched to the perfect film's by the least movement, which also names any vacant site, and a distance from the defect is from the nearest of that site and its H. r²SCAN and LAK are meta-GGAs, and HSE06 is a screened hybrid. A hyperfine coupling, as ESR or ENDOR sees it, is between the cell's one unpaired electron and a nucleus, with the atoms at rest, scalar relativity and no spin–orbit coupling. It has an isotropic (Fermi contact) part and a dipolar one, and its principal values include both. The core's polarisation is included for O, and left out for the metals. The nuclear g-factors are 5.586 for ¹H, −0.758 for ¹⁷O, 1.231 for ¹¹⁵In, 1.344 for ⁶⁹Ga and 0.350 for ⁶⁷Zn, from PySCF's table. An atom's spin is that within its own sphere, so the atoms' spins add up to less than one, and H's small sphere holds only about 37% of a neutral H atom's. The spread is the share of the atoms over which the spin lies, by the participation ratio of their spins' sizes. The pattern's standard deviation is that in field of all the ESR lines together, resolved splittings included, from the couplings of all the cell's In, Ga and H, taken as those isotopes, over all directions, at a g of 2 and in a much greater field. It isn't one line's width, and where one nucleus gives most of it, ESR may see separate lines. In, Ga and Zn count as bonded to O within 2.65, 2.35 and 2.5 Å, and to H within 2.45, 2.2 and 2.25, and H to O within 1.3.", "film's_making": "The film is modelled by 8 cubic, periodic and stoichiometric cells of 174 atoms, with no surface and no hydrogen of their own. A learned potential cooled each from a melt, at 10 K/ps from 1,900 to 700 K, at no pressure. r²SCAN relaxed the cells to zero pressure, though a cube keeps a shear stress of about 1 GPa, and aged them: it put a vacancy (neutral, and +2) or a proton at each O, or a hydride beside each metal atom, relaxed, undid that and relaxed again, and kept any form that was over 0.04 eV lower with no O–O or metal–metal bond. A wider search can still find lower ones. A sputtered or ALD film isn't made so, and its structure may differ.", "known_errors": "Such a form is almost never the stable one, and many sites have none. Of about 2,100, 99% lay over the mean of the two neighbouring charges in HSE06, and a neutral H atom by 1.7 to 3.2 eV. In eight small radicals in r²SCAN, each element's largest principal values were on average within 3% of those of PySCF with all electrons. In another, whose spin lies in a p orbital of O, r²SCAN's isotropic part there was 50% too large, and HSE06's 4%. At a Zn with spin in its d shell, the core's term that is left out can exceed the isotropic coupling. In six defects' cells in r²SCAN, four k-points moved the largest isotropic coupling by at most 3%, though in three the gap closed, so a larger cell, which wasn't tried, might not hold the electron so. LAK's and HSE06's values are at r²SCAN's structure, and would differ at their own. No second code has repeated a film.", "lab_check": "Against the largest principal values at ten nuclei, of interstitial Zn in ZnSe, H in CaF₂, muonium in MgO and the radicals ZnH, GaO and InO, HSE06's median miss was 5%, with eight within 30%, which passes our bars of 15% and three quarters. r²SCAN's was 5%, and LAK's 6%. But the only Ga and In among them, in GaO and InO, were 46 and 68% too small in HSE06, 30 and 44% in r²SCAN, and 10 and 12% in LAK. We found no measured coupling of a vacancy, or in a film.", "series": "Hyperfine couplings: single H atoms in oxygen vacancies in amorphous In–Ga–Zn oxide (In:Ga:Zn = 2:3:1)", "cell": {"name": "cell 1, site 82, from a later search", "atoms_with_no_defect": "In24 Ga36 Zn12 O102", "side_Å": 13.03, "film's_density_g/cm³": 5.81}, "charge": "0", "hydrogen_is": "H on metal", "metals_about_the_vacant_site_in_the_perfect_film": "In2GaZn", "atoms_within_4_Å_of_the_defect_or_described_below,_by_their_numbers_in_this_cell,_xyz_in_Å": "the vacant site: -1.32 2.63 -0.77; H 173: 0.00 0.00 0.00; Ga 30: 1.19 0.33 1.09; In 1: 0.20 3.44 0.13; In 14: -1.81 -0.69 -0.23; In 5: -3.21 2.52 -0.09; O 142: -3.47 3.03 -2.09; In 8: -1.96 4.52 -2.38; O 108: -1.28 0.01 -2.24; O 123: -1.71 -0.13 1.97; O 101: 2.60 -0.31 0.18; O 89: 1.21 2.75 -1.58; O 132: -0.19 5.05 -1.34; O 88: 0.93 2.07 1.55; Zn 63: 1.90 -1.52 -1.35; O 156: -1.22 2.78 -3.57; In 23: 0.32 1.25 -2.68; O 102: -1.06 -2.63 -0.73; O 90: 1.28 -0.83 2.56; O 117: -2.82 3.06 1.90; O 167: -3.57 0.46 -0.33; O 96: 2.12 0.14 -2.41; O 172: -0.49 4.98 1.43; Ga 40: -3.05 2.10 -3.65; O 147: -2.74 5.90 -1.08; In 0: -0.66 -1.36 3.40; Ga 59: -1.71 4.36 2.63; O 150: -0.68 -3.11 2.13; O 105: 2.20 -3.19 -0.23; O 83: 1.00 -2.61 -2.74; In 20: 1.83 4.81 -1.98", "about_this_form": ["This form is a minimum in r²SCAN, but not in HSE06. Relaxing it in HSE06 in our DFT code led to another structure, with a move of 0.5 Å and a formation energy about 0.1 eV lower. All values here, HSE06's included, are at r²SCAN's structure."], "electrons": "one more than O²⁻, OH⁻, H⁻ and H₂ need", "spin's_spread": {"r²SCAN": 0.053, "LAK": 0.052, "HSE06": 0.048}, "atom_with_the_most_spin_in_its_sphere": {"r²SCAN": "In 5", "LAK": "In 5", "HSE06": "In 5"}, "nuclei,_which_are_any_H_and_the_atoms_with_the_most_spin_or_contact_density": [{"nucleus": "¹H of atom 173", "neighbours_(and_how_many_O_each_metal_has)": "Ga at 1.65 Å (3 O), In at 1.95 Å (5 O); nearest O at 2.58 and 2.62 Å", "spin_in_s,_p_and_d": {"r²SCAN": "0.004 0.000 0.000", "LAK": "0.004 0.000 0.000", "HSE06": "0.003 0.000 0.000"}, "isotropic_coupling_MHz": {"r²SCAN": 15.4, "LAK": 14.1, "HSE06": 11.9}, "principal_values_MHz": {"r²SCAN": [13.8, 14.4, 18.1], "LAK": [12.5, 13.0, 16.8], "HSE06": [10.1, 10.6, 14.9]}}, {"nucleus": "¹¹⁵In of atom 5", "neighbours": "O at 2.09, 2.10, 2.11 and 2.25 Å; nearest metal Ga at 3.24 Å", "from_the_defect_Å": 2.02, "in_the_perfect_film": "O at 2.08, 2.08, 2.12, 2.13 and 2.22 Å; nearest metal In at 3.14 Å", "moved_from_there_Å": 0.07, "spin_in_s,_p_and_d": {"r²SCAN": "0.063 0.036 0.014", "LAK": "0.063 0.039 0.013", "HSE06": "0.071 0.036 0.015"}, "isotropic_coupling_MHz": {"r²SCAN": 1986, "LAK": 1872, "HSE06": 2029}, "principal_values_MHz": {"r²SCAN": [1937, 1942, 2079], "LAK": [1818, 1821, 1975], "HSE06": [1978, 1981, 2129]}}, {"nucleus": "¹⁷O of atom 117", "neighbours_(and_how_many_O_each_metal_has)": "Ga at 1.86 Å (4 O), In at 2.10 Å (4 O), In at 2.27 Å (6 O)", "from_the_defect_Å": 3.09, "in_the_perfect_film": "Ga at 1.86 Å (4 O), In at 2.12 Å (5 O), In at 2.20 Å (6 O)", "moved_from_there_Å": 0.05, "spin_in_s,_p_and_d": {"r²SCAN": "0.008 0.087 0.000", "LAK": "0.008 0.091 0.000", "HSE06": "0.009 0.085 0.000"}, "isotropic_coupling_MHz": {"r²SCAN": -75, "LAK": -77, "HSE06": -75}, "principal_values_MHz": {"r²SCAN": [-58, -58, -109], "LAK": [-60, -61, -109], "HSE06": [-58, -58, -109]}}, {"nucleus": "¹¹⁵In of atom 1", "neighbours": "O at 2.10, 2.10, 2.13, 2.21 and 2.33 Å; nearest metal In at 2.99 Å", "from_the_defect_Å": 1.94, "in_the_perfect_film": "O at 2.07, 2.10, 2.14, 2.18, 2.27 and 2.29 Å; nearest metal In at 2.93 Å", "moved_from_there_Å": 0.17, "spin_in_s,_p_and_d": {"r²SCAN": "0.032 0.039 0.011", "LAK": "0.031 0.042 0.011", "HSE06": "0.035 0.039 0.011"}, "isotropic_coupling_MHz": {"r²SCAN": 939, "LAK": 889, "HSE06": 948}, "principal_values_MHz": {"r²SCAN": [890, 892, 1034], "LAK": [836, 837, 993], "HSE06": [897, 899, 1049]}}, {"nucleus": "¹⁷O of atom 142", "neighbours_(and_how_many_O_each_metal_has)": "Ga at 1.87 Å (4 O), In at 2.09 Å (4 O), In at 2.15 Å (5 O)", "from_the_defect_Å": 2.56, "in_the_perfect_film": "Ga at 1.85 Å (4 O), In at 2.13 Å (5 O), In at 2.21 Å (6 O)", "moved_from_there_Å": 0.21, "spin_in_s,_p_and_d": {"r²SCAN": "0.007 0.072 0.000", "LAK": "0.007 0.074 0.000", "HSE06": "0.008 0.070 0.000"}, "isotropic_coupling_MHz": {"r²SCAN": -62.8, "LAK": -63.5, "HSE06": -64.2}, "principal_values_MHz": {"r²SCAN": [-48.6, -48.8, -91.0], "LAK": [-50.0, -50.3, -90.3], "HSE06": [-49.8, -49.9, -92.8]}}, {"nucleus": "¹¹⁵In of atom 20", "neighbours": "O at 2.09, 2.12, 2.15, 2.18, 2.32 and 2.36 Å; nearest metal In at 2.99 Å", "from_the_defect_Å": 4.01, "in_the_perfect_film": "O at 2.08, 2.10, 2.14, 2.16, 2.31 and 2.40 Å; nearest metal In at 2.93 Å", "moved_from_there_Å": 0.1, "spin_in_s,_p_and_d": {"r²SCAN": "0.002 0.000 0.000", "LAK": "0.002 0.000 0.000", "HSE06": "0.002 0.000 0.000"}, "isotropic_coupling_MHz": {"r²SCAN": 66.9, "LAK": 51.3, "HSE06": 63.7}, "principal_values_MHz": {"r²SCAN": [66.2, 66.6, 67.9], "LAK": [50.6, 51.3, 52.1], "HSE06": [63.0, 63.2, 64.8]}}, {"nucleus": "¹¹⁵In of atom 8", "neighbours": "O at 2.05, 2.09, 2.11, 2.15 and 2.24 Å; nearest metal Ga at 2.95 Å", "from_the_defect_Å": 2.57, "in_the_perfect_film": "O at 2.04, 2.16, 2.18, 2.20, 2.21 and 2.33 Å; nearest metal Ga at 2.98 Å", "moved_from_there_Å": 0.23, "spin_in_s,_p_and_d": {"r²SCAN": "0.001 -0.001 0.001", "LAK": "0.000 -0.002 0.001", "HSE06": "0.001 -0.001 0.001"}, "isotropic_coupling_MHz": {"r²SCAN": 39.9, "LAK": 11.2, "HSE06": 40.9}, "principal_values_MHz": {"r²SCAN": [37.1, 39.3, 43.2], "LAK": [7.7, 10.8, 15.1], "HSE06": [37.5, 39.7, 45.3]}}], "ESR_pattern's_standard_deviation_mT": {"whole": {"r²SCAN": 225.8, "LAK": 213.0, "HSE06": 230.2}, "without_the_nucleus_that_adds_most": {"r²SCAN": 97.0, "LAK": 91.7, "HSE06": 98.0}}, "run_times": ["r²SCAN single point with spin, and hyperfine couplings, in VASP (174 atoms): 3,852 s on 16 vCPUs (AMD EPYC).", "LAK single point with spin, and hyperfine couplings, in VASP (174 atoms): 3,430 s on 16 vCPUs (AMD EPYC).", "HSE06 single point with spin, and hyperfine couplings, in VASP (174 atoms): 4,025 s on 32 vCPUs (AMD EPYC)."]}